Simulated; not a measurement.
{"formula": "SnF4", "space_group": "I4/mmm", "property": "point defect", "of": {"defect": "interstitial Sn"}, "method": {"name": "r²SCAN+rVV10 supercell at one k-point, searched from several starting structures in PBEsol, corrected for its size, and set against HSE06's band edges", "program": "VASP 6.6.1, with our DFT code for the band edges and the permittivity, and pydefect 0.10.1 for the correction", "known_error": "This sort of defect wasn't checked systematically, but donors' levels deeper than 0.1 eV were 0.4 eV from measured ones on average, and anion vacancies' 0.6 eV; formation energies were 0.5 eV off for Schottky and Frenkel pairs, nearly all in halides, and a like calculation of neutral oxygen vacancies was 0.8 eV off."}, "notes": ["Charges from +4 to 0 were calculated, in a supercell of 80 atoms whose images lie 11.2 Å apart. There, at one mean-value k-point, away from Γ, VASP relaxed 22 defect structures with PBEsol, and then, with r²SCAN+rVV10, the best at each charge that the defect held. A relaxation stops, often at its first step in the second functional, once it is predicted to gain under 4 meV more in the first or 8 meV in the second, and that gain is counted. One that runs out of steps may have up to 50 meV left. The size correction (after Kumagai and Oba) uses a static permittivity of 4.0 to 10.5 by axis.", "Each charge's spin was chosen at a k-point that splits degenerate levels, and in PBEsol unless another came close there, so a higher one may be the true one. Only its likeliest places were calculated, so a lower one may have been missed. Only the nearest neighbours are listed, so longer bonds may be left out.", "The remaining notes are on the crystal's structure and ground state.", "The gap of a halide in r²SCAN+rVV10 is typically 25 to 35% too narrow, by our tests."], "caution": "Some of these results are doubtful; see the notes after them.", "structure": {"cell": {"a": 4.062, "c": 7.67}, "sites": [["Sn", "2a", 0, 0, 0], ["F", "4c", 0, 0.5, 0], ["F", "4e", 0, 0, 0.2462]], "relaxed_in": "r²SCAN+rVV10", "starting_structure": "a measured one from the Crystallography Open Database"}, "values": {"stable_charges": null, "transition_levels": null, "formation_energy_with_fermi_level_at_valence_band_top_eV": null, "formation_energy_with_fermi_level_in_mid_gap_eV": null}, "ground_state": {"method": "r²SCAN+rVV10", "program": "our DFT code", "energy_above_hull_meV_per_atom": 0, "magnetic_order": "none"}, "notes_on_the_results": {"notes": ["The band edges are HSE06's, by our DFT code, 5.7 eV apart. Aligned by the mean electrostatic potential, HSE06's valence-band top lies 1.13 eV below r²SCAN+rVV10's, and its conduction-band bottom 0.36 eV above r²SCAN+rVV10's, whose gap is 4.18 eV with the supercell's settings. These values leave out spin–orbit coupling, which hardly changes the ground state's gap. Unless it is said below, a deep level stays put while those edges move, so its depth changes by that edge's shift.", "The defect's levels aren't settled, since at a charge of +4, +1 and 0 the whole cell rearranged. Started from the same rearrangement, the perfect supercell gains nothing that matters in PBEsol, so the rearrangement is the defect's own, and reaches too far for this cell.", "The study goes on without counting those runs of the defect, so none of the numbers below is settled. As the Fermi level rises through the gap, the defect's charge goes from +4 to +2, then 0. (+4/+2) lies 2.53 eV above the valence-band top and 3.14 eV below the conduction-band bottom. It takes more than one electron at once (negative U), and there the charge +3 lies 0.16 eV higher. (+2/0) isn't settled: at a charge of +1, a state that holds its electron may be missing. Whatever that state's energy, the charges +2 and 0 cross 5.41 eV above the valence-band top and 0.26 eV below the conduction-band bottom. The charge of 0 may not be stable at all, since the state at a charge of +1 may lie lower.", "At a charge of +2, it has 5 F at 1.90 to 2.18 Å, and one Sn atom has moved 1.3 Å away from it. At a charge of +4, it has 8 F at 1.94 to 2.26 Å, and one Sn atom has moved 1.1 Å away from it. At a charge of 0, it has 6 F at 2.17 to 2.50 Å.", "Formation energy, not settled: 0.64 eV with the Fermi level in mid-gap (−10.10 eV at the valence-band top and 5.80 eV at the conduction-band bottom), under the conditions of growth that favour the defect most, with a chemical potential, counted from the element at 0 K, of −2.21 eV for Sn, in equilibrium with solid SnF₃ (structure by analogy). Under the conditions that favour it least, it costs 6.80 eV more. Where the energy is below zero, the defect would form until it had moved the Fermi level.", "At a charge of +4 the defect can capture an electron from the conduction-band bottom, which frees 2.98 eV. Its luminescence isn't settled, since its levels aren't, so these numbers are only for information. The atoms then move, by 3.3 amu^½ Å in mass-weighted distance, and give 1.17 eV to phonons, so the emission peaks at 1.81 eV. Of that relaxation, 0.69 eV is the correction for the cell's size, mostly for the ions' polarisation beyond it. The motion and its forces are only those within the cell. By the forces that set off that motion, the phonons' mean energy is 31 meV, and so the Huang–Rhys factor is 38. That makes the band 0.45 eV wide at half its height in the cold, and 0.61 eV at 300 K. The two states' parabolas cross 0.70 eV up, which is the classical barrier to capture without light. Any error in HSE06's gap passes into these energies. This capture is at the level (+4/+3), 2.69 eV above the valence-band top and 2.98 eV below the conduction-band bottom. That isn't among the levels above, since the state at a charge of +3 misses being stable by 0.16 eV where it comes nearest. In that state, with one unpaired electron and 50% of the atoms' spin on one Sn, it has 6 F at 1.99 to 2.40 Å, and one Sn atom has moved 1.1 Å away from it.", "At a charge of +4, +3, +2, +1 and 0 at least one starting structure didn't settle, or rearranged the whole cell, and is left out. No run was made at a negative charge, since the search stops where PBEsol shows no level of the defect's own for more electrons, so such a state isn't ruled out.", "These further numbers aren't settled. States at a charge of +4, +1 and 0 aren't counted, since the whole cell rearranged. If they are counted, then by r²SCAN+rVV10's own states, at +4, +3, +2, +1 and 0, (+4/+2) lies 2.50 eV below the conduction-band bottom, (+2/0) lies 1.70 eV below the conduction-band bottom, the metastable (+2/+1) lies 1.33 eV below the conduction-band bottom and the uncounted state at a charge of +1 misses being stable by 0.38 eV. The formation energy in mid-gap is then −0.03 eV, under the conditions of growth that favour the defect most.", "The remaining notes are on the crystal's structure and ground state.", "Learned potentials relaxed some other structures of this formula and put them higher, and DFT didn't calculate them, so one may still be lower."]}, "run_times": {"this_property": ["Our DFT code, r²SCAN single point, 2 runs (5 atoms): 4 s (128 k-points) and 6 s (600 k-points) on 4 vCPUs (AMD EPYC).", "Our DFT code, r²SCAN single point with band energies, 3 runs (5 atoms): from 4 s (7×7×7 k-mesh, bands at 4 k-points) to 7 s (128 k-points, bands at 90 k-points) on 4 vCPUs (AMD EPYC), summing to 16 s.", "Our DFT code, HSE06 single point with band energies (5 atoms, 75 k-points, bands at 1 k-point): 8 s on 16 vCPUs (AMD EPYC).", "Our DFT code, r²SCAN DFPT Γ-point phonons, permittivity and Born charges with their ground state (5 atoms, 128 k-points, further k-points of its own for the field's response): 15 s on 4 vCPUs (AMD EPYC).", "pydefect, finite-size charge corrections, 24 runs: 2 to 3 s each on 4 vCPUs (AMD EPYC), summing to 70 s.", "Its runs, timed or not, include those on the perfect crystal, and any on an element, but not those behind its hull of competing phases."]}}